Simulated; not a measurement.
{"formula": "CsSnI3", "space_group": "Pnma", "property": "the gap in a hybrid made for molecules, with unscreened exchange at long range", "method": {"name": "a long-range corrected hybrid, starting from the crystal as relaxed in r²SCAN+rVV10", "program": "dft", "settings": {"hybrid": "CAM-B3LYP"}, "run_in": "CAM-B3LYP", "as_run": ["The DFT code calculated the crystal as relaxed in r²SCAN+rVV10, with no atom moved, in CAM-B3LYP, which has 19% exact exchange at short range and 65% at long range, with parameters fitted to molecules."], "in_general": "CAM-B3LYP (Yanai et al., 2004) and LC-ωPBE (Vydrov and Scuseria, 2006) lack a crystal's screening. Spin–orbit coupling and zero-point motion are left out. Allowing for those, in our tests CAM-B3LYP's gaps were 1 to 3 eV too wide in semiconductors and main-group oxides, and LC-ωPBE's 4 to 5, reaching 5 and 7 with partly filled d shells. CAM-B3LYP was within about 1 eV in alkali halides and alkaline-earth fluorides. The DFT code gives the levels and the moments. Our own scripts find the band edges, taking levels between the k-mesh's points from a like hybrid of shorter range.", "caveats": ["Spin–orbit coupling, which is left out, may narrow this gap. In our tests on 207 iodides, pooled over methods from PBE and r²SCAN to hybrids and G₀W₀, it took 0.2 eV off the gap in the median, and up to 0.5.", "Two forms have this group. This is the black perovskite, and the yellow form is calculated apart."]}, "notes": ["The DFT code calculated the crystal as relaxed in r²SCAN+rVV10, with no atom moved, in CAM-B3LYP, which has 19% exact exchange at short range and 65% at long range, with parameters fitted to molecules."], "values": {"band_gap_by_CAM-B3LYP_in_eV": 3.31}, "structure": {"cell": {"a": 8.816, "b": 12.326, "c": 8.381}, "sites": [["Cs", "4c", 0.07, 0.25, 0.526], ["Sn", "4a", 0, 0, 0], ["I", "4c", 0.0018, 0.25, 0.0623], ["I", "8d", 0.1992, 0.5311, 0.3055]], "relaxed_in": "r²SCAN+rVV10", "starting_structure": "a calculated one from the Materials Project"}, "notes_on_the_results": {"notes": ["Band gap (CAM-B3LYP): 3.31 eV, direct, at Γ. Spin–orbit coupling, which is left out, may narrow this gap. In our tests on 207 iodides, pooled over methods from PBE and r²SCAN to hybrids and G₀W₀, it took 0.2 eV off the gap in the median, and up to 0.5. r²SCAN+rVV10's own gap is 0.81 eV, and direct."]}, "run_times": {"this_calculation": ["CAM-B3LYP single point (20 atoms, 12 k-points): 4.8 min on 32 vCPUs (Intel Xeon).", "The DFT code, double-range-separated hybrid single point with band energies (20 atoms, 12 k-points, bands at 4 k-points): 2.7 min on 32 vCPUs (AMD EPYC).", "Together these used 4.0 vCPU-hours."]}}